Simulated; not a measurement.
{"formula": "K2NpSbSe4", "space_group": "P2/m", "property": "Mössbauer parameters", "of": {"nucleus": "121Sb"}, "method": {"name": "r²SCAN+rVV10", "program": "dft", "known_error": "In our tests its isomer shifts missed 16 measured ones by 0.5 mm/s on average, and its quadrupole couplings missed 83 measured ones of various elements, three of them Sb's, by 10% in the median."}, "notes": ["The parameters are for atoms at rest. Velocities are for the γ ray of 37.13 keV. The coupling is eQVzz, for the ground level's tabulated quadrupole moment Q of −543 mb (Stone, IAEA, INDC(NDS)-0833, 2021).", "The hyperfine field rests on the calculated magnetic order, leaves out its orbital and dipolar parts, and isn't given as a value. At Sb in Pd₂MnSb it was 15% too large (Phys. Rev. C 13, OSTI 7362589).", "The isomer shift is against InSb, from the density at the nucleus by a straight line that is fitted to the measured shifts of 16 sites. In our tests that line put InSb itself at +0.47 mm/s, and not at zero. How well it ranks similar crystals hasn't been tested.", "Spin–orbit coupling is left out, which can move the gradients at and beside Np and Sb. In our tests it moved some heavy elements' by next to nothing, and Bi's in Bi₂Se₃ by over half.", "The gradients are those of the magnetic state, whose order, uneven filling of the orbitals or slight distortion can give a site a gradient or an asymmetry that the structure's symmetry forbids.", "The remaining notes are on the crystal's structure and ground state.", "A partly filled 5f shell has several states in r²SCAN, and a calculation can end in one that is up to 0.1 eV per atom above the lowest, with another gap and another ranking of the magnetic orders.", "The ground state's moments on neptunium are the spins alone, without the orbital moments that spin–orbit coupling brings. The real moments on neptunium, and their order, may be quite different, or they may vanish.", "r²SCAN puts the filled 5f levels of neptunium too high and the empty ones too low, so the real gap may be much wider than r²SCAN's.", "The ground state leaves out spin–orbit coupling, which may narrow its gap.", "r²SCAN+rVV10 can choose the wrong magnetic order, or give one to a crystal that really has none."], "caution": "The crystal's structure or ground state is in some doubt; see the notes after the results.", "structure": {"cell": {"a": 7.396, "b": 4.245, "c": 7.936, "beta": 107.95}, "sites": [["K", "1a", 0, 0, 0], ["K", "1e", 0.5, 0.5, 0], ["Np", "1f", 0, 0.5, 0.5], ["Sb", "1g", 0.5, 0, 0.5], ["Se", "2m", 0.2414, 0, 0.711], ["Se", "2n", 0.2668, 0.5, 0.2891]], "relaxed_in": "r²SCAN+rVV10", "starting_structure": "a calculated one from the Alexandria database"}, "values": {"sites": {"Sb": {"isomer_shift_mm_per_s": -8.27, "quadrupole_coupling_mm_per_s": 1.38, "Vzz_1e21_V_per_m2": -3.16, "asymmetry": 0.79, "Vzz_axis": "at 44° to its shortest bond (to Se)", "contact_hyperfine_field_T": null}}}, "ground_state": {"method": "r²SCAN+rVV10", "program": "dft", "energy_above_hull_meV_per_atom": 13, "magnetic_order": "ferromagnetic", "kind_of_order_is_decided_in_this_method": false}, "notes_on_the_results": {"notes": ["At Sb the calculation gives a contact hyperfine field of −8.5 T, counted as positive along the crystal's net spin moment.", "By Löwdin's projections, Sb's valence shell holds 1.95 s and 2.33 p electrons, of which the p orbital along the axis of Vzz holds 0.80 electrons, and the two across it 0.76 each on average. These counts move charge from anions to cations, so they compare only between sites with like neighbours, and to about 0.03 electron. In our tests an imbalance of under 0.2 electron followed the gradient poorly. In a few test crystals an s electron was worth about −19 mm/s of shift, and a p electron +1.", "The remaining notes are on the crystal's structure and ground state.", "The magnetic order is undecided, since the states that were compared may fill their orbitals differently."]}, "run_times": {"this_property": ["r²SCAN+rVV10 single point with electric field gradients (8 atoms, 168 k-points, spin-polarised): 5.2 min on 16 vCPUs (Intel Xeon).", "r²SCAN+rVV10 single point (8 atoms, 168 k-points, spin-polarised): 5.7 min on 16 vCPUs (Intel Xeon).", "Together these used 2.9 vCPU-hours."]}}